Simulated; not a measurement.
{"subject": "Diffusion of one F adatom on bare β-Mo₂N(001)", "series": ["Adatoms on bare β-Mo₂N(001), in which the adatom changes", "F adatoms on bare faces of compounds and semiconductors, in which the substrate changes"], "substrate": "The cell has Mo₆₄N₃₂ and one adatom, in 12.01 × 12.01 Å at 90°, and is 21.9 Å high. The slab was cut from the bulk crystal, with 4 atomic layers. The lowest 2 are held at the bulk's places. The best arrangements from annealing with the learned potential PET-MAD-S were at most 0.01 eV lower in DFT. Its lattice constants are r²SCAN+rVV10's. In r²SCAN+rVV10 this slab is slightly lower with weak magnetic moments, which may be an artefact of the functional. The clean slab was relaxed in each semilocal method, also from one random shake, which found nothing lower by over 0.02 eV.", "method": {"rev-vdW-DF2": "Plane-wave PAW in the DFT code, with a cutoff of 510 eV (the middle of a smooth one), 3 × 3 k-points centred on Γ, Gaussian smearing of 0.15 eV extrapolated to zero, and a dipole correction. Sites and saddles were run without spin, unless a test of each found a lower magnetic state. Each site and saddle is converged to 0.03 eV/Å on DFT's own forces, and each saddle's DFT curvature along its path is negative or nearly zero, unless a doubt says otherwise. Forces had an SCF tolerance of 1e-6 eV an atom, which is looser than the default. Each energy had the default, and the program's search for lower electronic states. In a magnetic slab that search keeps the order of the slab's moments.", "r²SCAN+rVV10": "Converged in the same way in the same cell, with a cutoff of 570 eV. Its points began at rev-vdW-DF2's, and it had no search of its own for other sites or paths.", "RPBE": "Converged in the same way in the same cell, with a cutoff of 510 eV. Its points began at rev-vdW-DF2's, and it had no search of its own for other sites or paths.", "search": "The learned potential PET-MAD-S v1.6.0 and then PET-OMAD-S v1.0.0, corrected to this case's 25 rev-vdW-DF2 points, proposed the structures. From 9 unlike places it found 2 sites and traced 1 path between sites. Exchange with the surface's atoms isn't covered. Every energy here is DFT's, but which sites a saddle joins, and the stability of each point in other directions, rest on that corrected potential.", "left_out": "The energies have no zero-point or thermal part, and no spin–orbit coupling. The cell is neutral, and the surface has no defects but those named."}, "known_errors": ["Against 87 measured barriers on flat faces, mostly of metals, r²SCAN+rVV10's median error is 26% (0.08 eV), more often too high than too low, which misses our mark of 20%. Between cases that share an adatom or a substrate and differ by over 0.1 eV, it has the right order in 169 of 186 pairs, with a mean error of 47% of the mean difference. The measurements have errors too, and those of different laboratories sometimes differ severalfold. Only 9 of them aren't on metals (Ge(001), Si(001), TiO2(110), graphene), and there the median error is 31% (0.09 eV), or 26% in PBEsol.", "Against 26 measured adsorption energies of metal atoms, nearly all on metals, r²SCAN+rVV10's median error is 26% (0.53 eV; always guessing the measured median gives 15%), and it binds too strongly in 21. That misses our mark of 10%.", "A harder search from other starts, begun on another potential, was made for 19 random cases of this sort (4 slower ones, on the less symmetric faces above all, had not ended, and may do worse). It changed 1 of 18 barriers by over 0.03 eV (+0.12 eV), and 3 more had a value in only one of the searches. Rearranged structures are only met by chance, and it met one over 0.1 eV below the usual search's lowest in 4 of those cases. In one its lowest site was 0.1 eV (3%) lower.", "Thicker or wider slabs of this sort weren't tried with an adatom."], "meanings": "An adsorption energy is from the clean slab and the free atom, and is negative where the atom binds. A barrier for hopping is the highest saddle on the lowest route that was found from the adatom's lowest site to a copy of it, less that site's energy. A structure counts as rearranged, and not as a site, if an atom of the slab has left its place, or if the adatom lies over 2 Å below where it would touch the slab from above (by covalent radii).", "doubts": ["Some of these results are doubtful; see the notes after them."], "energies_eV": {"barrier for hopping, in the easiest direction": {"rev-vdW-DF2": 0.349, "r²SCAN+rVV10": 0.361, "RPBE": 0.405}, "adsorption energy": {"rev-vdW-DF2": -5.235, "r²SCAN+rVV10": -5.196, "RPBE": -4.791}}, "agreement_between_methods": ["The barrier for hopping spans 0.056 eV among these 3 methods, or 15% of their mean size.", "The adsorption energy spans 0.444 eV among these 3 methods, or 9% of their mean size.", "They agree on the sign of each energy that more than one of them gives."], "rates_per_second": {"about": "At 25, 100, 250 and 400 °C, for crossing one copy of that saddle from the site that its barrier counts from, by transition-state theory with no tunnelling or recrossing. Every method takes rev-vdW-DF2's prefactors, which treat the adatom alone, on a held slab, as a quantum harmonic oscillator. The prefactors haven't been checked against measurements, and an error of 0.1 eV in a barrier changes a rate 49-fold at 25 °C and 5.6-fold at 400 °C.", "hopping, in the easiest direction": {"prefactor": "4.4e12, 4.3e12, 4.1e12, 4.0e12 (from vibrations of 2.7, 5.4 and 15.5 THz at the site, and 4.9 and 11.8 THz across the saddle)", "rev-vdW-DF2": "5.6e6, 8.2e7, 1.8e9, 9.9e9", "r²SCAN+rVV10": "3.5e6, 5.7e7, 1.4e9, 8.0e9", "RPBE": "6.3e5, 1.4e7, 5.2e8, 3.8e9", "fastest_over_slowest": "8.8, 5.7, 3.5, 2.6"}}, "routes_in_rev-vdW-DF2": {"barrier for hopping, in the easiest direction": "Routes of this height span the whole plane. On the corrected potential one of them has 2 moves, of 3.0 and 3.0 Å, and advances by (3.0, -3.0) Å."}, "sites_and_saddles_in_rev-vdW-DF2": {"lowest site": {"nearest_neighbours_A": "1 Mo at 1.92", "height_over_the_clean_slab's_outermost_atom_A": 1.73, "most_displaced_atom_of_the_slab": "Mo, by 0.09 Å", "adatom's_Bader_charge_e": -0.67, "adatom's_Hirshfeld_moment_muB": 0.0, "change_in_the_work_function_eV": 0.27, "atoms_around_the_adatom_A": "F 0.00 0.00 0.00; Mo 0.00 0.00 -1.92; N 1.52 1.52 -1.82; N -1.52 -1.52 -1.82; Mo 0.02 3.02 -2.12; Mo -3.02 -0.02 -2.12; Mo 3.03 0.02 -2.12; Mo -0.02 -3.03 -2.12; N 0.00 0.00 -4.06"}, "saddle of the hop": {"energy_over_the_lowest_site_eV": 0.349, "nearest_neighbours_A": "1 Mo at 2.06", "height_over_the_clean_slab's_outermost_atom_A": 1.4, "most_displaced_atom_of_the_slab": "N, by 0.13 Å", "adatom's_Bader_charge_e": -0.71, "adatom's_Hirshfeld_moment_muB": 0.0, "change_in_the_work_function_eV": 0.2, "adatom's_rough_share_of_the_motion_along_the_path": 0.88, "atoms_around_the_adatom_A": "F 0.00 0.00 0.00; Mo -0.50 -1.00 -1.73; Mo -0.52 1.85 -1.67; N -2.13 0.43 -1.50; N 0.97 -2.60 -1.40; Mo 2.49 -1.12 -1.70; Mo 0.95 0.39 -3.47; Mo 2.48 1.93 -1.80; N 0.96 3.41 -1.40; Mo -3.58 -1.11 -1.70; Mo -2.04 0.40 -3.62; N -0.54 1.91 -3.69"}, "other site 1": {"energy_over_the_lowest_site_eV": 0.117, "nearest_neighbours_A": "1 Mo at 1.94", "height_over_the_clean_slab's_outermost_atom_A": 1.66, "most_displaced_atom_of_the_slab": "Mo, by 0.11 Å", "adatom's_Bader_charge_e": -0.66, "adatom's_Hirshfeld_moment_muB": 0.0, "change_in_the_work_function_eV": 0.27, "atoms_around_the_adatom_A": "F 0.00 0.00 0.00; Mo 0.00 0.00 -1.94; N -1.54 1.53 -1.71; N 1.54 -1.54 -1.71; Mo -0.03 3.03 -1.96; Mo 3.04 -0.03 -1.96; Mo -3.04 0.03 -1.96; Mo 0.03 -3.04 -1.96"}}, "clean_surface": {"work_function_eV": {"rev-vdW-DF2": 4.14, "r²SCAN+rVV10": 3.77, "RPBE": 3.64}, "top_layer's_d_band_centre_from_the_Fermi_level_eV": {"rev-vdW-DF2": {"Mo": -0.27}}, "largest_Hirshfeld_moment_of_an_atom_muB": {"rev-vdW-DF2": 0.0, "r²SCAN+rVV10": 0.51, "RPBE": 0.0}}, "free_atom": {"moment_muB": {"rev-vdW-DF2": 1.0, "r²SCAN+rVV10": 1.0, "RPBE": 1.0}}, "notes_on_the_results": {"doubts": ["The clean slab is magnetic in r²SCAN+rVV10 (up to 0.51 μB on an atom), but not in rev-vdW-DF2 and RPBE. That magnetism may be an error of the functional, which its values then carry."]}, "run_times": ["r²SCAN+rVV10 relaxation of a clean slab (96 atoms): 3,805 s on 16 vCPUs (AMD EPYC).", "rev-vdW-DF2 relaxation of a clean slab, 2 runs (96 atoms): 217 to 707 s each on 16 vCPUs (AMD EPYC).", "search for sites and paths on the learned potential PET-MAD-S v1.6.0 (97 atoms): 571 s on 8 vCPUs (AMD EPYC).", "rev-vdW-DF2 single points that steer the search in the DFT code, 3 runs (97 atoms): 229 to 411 s each on 16 vCPUs (AMD EPYC, AMD EPYC 9755).", "search for sites and paths on the learned potential PET-OMAD-S v1.0.0, corrected to the DFT points so far, 4 runs (97 atoms): 75 to 299 s each on 8 vCPUs (AMD EPYC, Intel Xeon).", "rev-vdW-DF2 points that settle a minimum, and its search for lower states, in the DFT code, 2 runs (97 atoms): 517 to 686 s each on 16 vCPUs (AMD EPYC, Intel Xeon).", "rev-vdW-DF2 points that settle a saddle, and its search for lower states, in the DFT code, 2 runs (97 atoms): 830 to 903 s each on 16 vCPUs (Intel Xeon).", "rev-vdW-DF2 single point of a clean slab, with the search for lower states, in the DFT code (96 atoms): 525 s on 16 vCPUs (AMD EPYC).", "rev-vdW-DF2 states of a free atom in the DFT code (1 atoms): 24 s on 8 vCPUs (AMD EPYC).", "rev-vdW-DF2 single points for the adatom's vibrations in the DFT code, 2 runs (97 atoms): 636 to 639 s each on 16 vCPUs (Intel Xeon).", "r²SCAN+rVV10 single point of a clean slab, with the search for lower states, in the DFT code (96 atoms): 3,986 s on 16 vCPUs (Intel Xeon).", "r²SCAN+rVV10 states of a free atom in the DFT code (1 atoms): 36 s on 8 vCPUs (AMD EPYC).", "r²SCAN+rVV10 points that settle a minimum, and its search for lower states, in the DFT code, 2 runs (97 atoms): 1,229 to 3,285 s each on 32 vCPUs (AMD EPYC 9755, Intel Xeon).", "r²SCAN+rVV10 points that settle a saddle, and its search for lower states, in the DFT code (97 atoms): 2,722 s on 32 vCPUs (Intel Xeon).", "RPBE relaxation of a clean slab, 2 runs (96 atoms): 234 to 774 s each on 16 vCPUs (AMD EPYC).", "RPBE single point of a clean slab, with the search for lower states, in the DFT code (96 atoms): 645 s on 16 vCPUs (AMD EPYC).", "RPBE states of a free atom in the DFT code (1 atoms): 22 s on 8 vCPUs (AMD EPYC 9755).", "RPBE points that settle a minimum, and its search for lower states, in the DFT code, 2 runs (97 atoms): 596 to 733 s each on 16 vCPUs (AMD EPYC, Intel Xeon 6975P-C).", "RPBE points that settle a saddle, and its search for lower states, in the DFT code (97 atoms): 984 s on 16 vCPUs (Intel Xeon 6975P-C)."]}